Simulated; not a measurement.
{"property": "formation energy and charge levels of a defect in a 2D semiconductor or insulator", "host": "monolayer ZrSe₂ (1T)", "formula": "ZrSe2", "defect": "O on a site of Se", "symbol": "O_Se", "series": ["Atoms on a site of Se, in monolayer ZrSe₂, with what is put in changing", "Monolayers with O on the site of an anion, with the host changing"], "method": "Plane-wave PAW DFT in our DFT code, on a free-standing monolayer that repeats only in its plane, with no symmetry and no vibrations. r²SCAN+rVV10 made 59 rough relaxations in a cell of 36 sites at one k-point, from different sites, remade bonds, random moves and net spins, and from the lowest neutral shapes among 120 relaxations in the learned potential PET-MAD and in another. r²SCAN+rVV10 relaxed the lowest few at each charge in the main cell of 108 sites at Γ, and HSE06, which has no dispersion here, relaxed the lowest few of those, and each charge's shape at the next. r²SCAN+rVV10 also tried HSE06's lowest. rev-vdW-DF2 relaxed only r²SCAN+rVV10's lowest, or failing that HSE06's. Each of these three functionals has its own lattice, which is held. Forces were brought under 0.025 eV/Å. The charges from −2 to +2 were tried. The screened hybrid is a single point on HSE06's structure. It is r²SCAN with a share of exact exchange that follows the sheet's calculated screening, from 7% at short range to 100% at long range. Spin–orbit coupling is only in the values that name it, which are single points with any moment along the normal. Each listed charge's lowest state in the main cell was tested by our DFT code's search for lower electronic states. A charged cell is corrected to a lone defect by our own form of the dielectric-slab correction (after Komsa and others, Phys. Rev. X 4, 031044), with r²SCAN+rVV10's static polarisabilities and the far atoms' potentials.", "lab_check_and_known_error": "This kind missed its lab check for levels, sites and ionisation energies, and passed it for the type of doping. The levels were measured by tunnelling in Mo and W dichalcogenides on substrates, while these sheets are free, and are themselves uncertain by 0.1 to 0.35 eV. With spin–orbit shifts added, HSE06's one-electron levels missed 21 measured depths by 0.30 eV on average (14% of the gap, against a mark of 10%), mostly by being shallower, and ordered 87% of clearly different pairs rightly. Its charge transition levels missed 12 by 0.29 eV (15%), the screened hybrid's by 0.27 (14%), and both ordered only 55% rightly. HSE06 had the measured type of doping in 24 of 26 cases, and the site, shape or spin in 10 of 14, some of them measured on thicker crystals, and two hosts' ionisation energies missed by 3% on average. Before doubtful measurements were set aside those were 25 of 29, 10 of 15 and, for three hosts, 6%. No formation energy was checked against a measurement. In r²SCAN+rVV10, and mostly in Mo and W dichalcogenides, a cell about twice as large moved formation energies and levels by 0.02 eV on average (under 1% of the mean energy or gap), though a shallow carrier's can move by 0.2. In that functional VASP repeated 49 formation energies to 0.02 eV on average (0.7% of their mean size), and 99 levels to under 0.01 eV (0.3% of the gap). In 59 cases from across this kind, a search with three times the starts found an HSE06 state that was over 0.1 eV lower (4% of a typical gap) at 10 of 195 charges, by up to 0.85 eV, though at none in a Mo or W dichalcogenide.", "definitions": "A defect counts as named while its guests stay near their sites and no other atom leaves its own by most of a bond. Other defects of the same atoms, such as swaps, weren't searched in full. Charge transition levels are thermodynamic, between the lowest shapes and spins found at each charge, and include the weakly screened energy of charging a sheet in vacuum. Of the band gaps, only the screened hybrid's and G₀W₀'s have that energy too, so a level just beyond another method's edge (a negative depth) can be inside a free sheet's gap. The screened hybrid's depths can be a few tenths of an eV too large, as its gap is mostly wider than G₀W₀'s and lacks spin–orbit coupling. A substrate or a dielectric would narrow the gap, and make donors and acceptors shallower. A carrier spreads over the cell if its mean weight on the outer half of the atoms is over 60% of that on all. A charge that is only such a carrier isn't counted, and a method that doesn't hold a charge has no value for its levels. A defect that is positive at mid-gap acts as a donor, and one that is negative as an acceptor, while a neutral one may still be a deep trap. There two charges are given where a level lies within 0.1 eV, and a neutral defect's spread carrier counts as given up. The screening length is 2π times the in-plane polarisability. One-electron levels are Kohn–Sham eigenvalues above that method's valence band, aligned by the far atoms with no charge correction. They're among the ten bands on either side of the last filled one, less those that spread over the cell. Without spin or spin–orbit coupling each holds two electrons. HSE06's solid reservoirs have r²SCAN+rVV10's cells, which are scaled to its own minimum unless they hold layers, chains or molecules. In a limit that is rich in one of the host's elements, the monolayer sets the other's, and no further compound is considered. A method in which the monolayer is unstable against its elements has no such limits. Heights count from the bent sheet, and nearest atoms are in Å from the defect's middle, with z along the normal. Moments are Hirshfeld's. A small v is a vacancy.", "notes": ["In r²SCAN+rVV10 the level to the charge +2 lies well inside the valence band, and isn't listed.", "At the charge +1, r²SCAN+rVV10 didn't hold a further hole at the defect.", "At the charge -1, r²SCAN+rVV10 didn't hold a further electron at the defect.", "At the charge -2, r²SCAN+rVV10 didn't hold a further electron at the defect."], "host_values": {"lattice_constants_Å": {"HSE06": [3.792], "r²SCAN+rVV10": [3.793], "rev-vdW-DF2": [3.777]}, "bonds_in_HSE06_Å": {"Zr–Se": [2.69]}, "band_gap_eV": {"HSE06": 1.21, "screened hybrid": 1.82, "r²SCAN+rVV10": 0.84, "rev-vdW-DF2": 0.46, "r²SCAN+rVV10 with spin–orbit coupling": 0.69, "G₀W₀ from r²SCAN, on HSE06's structure": 1.74}, "valence_band_from_the_vacuum_eV": {"HSE06": -6.18, "screened hybrid": -6.5, "r²SCAN+rVV10": -5.99, "rev-vdW-DF2": -5.76, "r²SCAN+rVV10 with spin–orbit coupling": -5.83}, "static_screening_length_in_r²SCAN+rVV10_Å": 169.1, "carriers_trapped_by_the_perfect_sheet": {"about": "In the same cells and methods, the sheet with no defect was searched for a pair of holes or of electrons that traps itself, from joined atoms and broken bonds, and in HSE06 for a single carrier, from a few distortions. A positive depth means that they are lower trapped than in the band, and a negative one that the state is metastable. No barrier to trapping was calculated, and none of this was checked against a measurement.", "states": [{"carriers": "two holes", "structure_in_HSE06": "Of the host's atoms, these have drawn together: Se–Se from 3.79 to 2.39 Å. Of the host's atoms, these have drawn apart: Se–Zr from 2.69 to 3.69 Å (×2). The sheet bends by 0.3 Å across the cell.", "transition": "(+2/0)", "above_the_valence_band_eV": {"HSE06": -0.48, "screened hybrid": -0.25, "r²SCAN+rVV10": -0.73}}]}, "formation_energy_eV_per_formula_unit": {"HSE06": -4.71, "r²SCAN+rVV10": -4.49, "rev-vdW-DF2": -3.9}}, "formation_energy_when_neutral_eV": {"from O₂ gas and solid Se (P3_121)": {"HSE06": -2.51, "r²SCAN+rVV10": -2.76, "rev-vdW-DF2": -2.89}, "on the two limits": "They are lower bounds, since a guest's own compounds with the host's elements may form first, which can raise them by several eV.", "Zr-rich, with O from O₂ gas": {"HSE06": -4.86, "r²SCAN+rVV10": -5.0, "rev-vdW-DF2": -4.83}, "Se-rich, with O from O₂ gas": {"HSE06": -2.51, "r²SCAN+rVV10": -2.76, "rev-vdW-DF2": -2.89}}, "charge_with_the_Fermi_level_at_mid_gap": {"HSE06": "0", "screened hybrid": "0", "r²SCAN+rVV10": "0", "rev-vdW-DF2": "0"}, "charges_stable_within_the_gap": {"HSE06": [0], "screened hybrid": [0]}, "charge_transition_levels": [], "agreement_of_the_methods": "HSE06, r²SCAN+rVV10 and rev-vdW-DF2 agree on the sign of the formation energy from the elements, and span 0.38 eV, or 13% of the largest. HSE06, screened hybrid, r²SCAN+rVV10 and rev-vdW-DF2 agree on its charge at mid-gap.", "states": [{"charge": 0, "method": "HSE06", "net_spin_μB": 0, "structure": "One O lies 1.00 Å inwards from a site of Se, with 3 Zr at 2.11 Å.", "Bader_charges_e": ["O -1.34"], "one_electron_levels_in_the_gap_eV": {"HSE06": [], "r²SCAN+rVV10 with spin–orbit coupling": []}, "nearest_atoms": ["O 0.00 0.00 0.43", "Zr 0.00 -2.02 -0.17", "Zr 1.75 1.01 -0.17", "Zr -1.75 1.01 -0.17", "Se 1.98 -1.14 -1.78", "Se 0.00 2.28 -1.78", "Se -1.98 -1.14 -1.78", "Se 1.83 -3.19 1.44", "Se -3.67 0.01 1.44", "Se -1.85 3.17 1.44", "Se 3.67 0.01 1.44", "Se -1.82 -3.19 1.44", "Se 1.85 3.17 1.44"]}], "run_times": ["r²SCAN+rVV10 single point in our DFT code (36 atoms): 15 s on 4 vCPUs (AMD EPYC).", "r²SCAN+rVV10 rough relaxations of the search, up to eight in turn, in our DFT code, 14 runs (36 atoms): 38 to 986 s each on 4 vCPUs (AMD EPYC, Intel Xeon).", "relaxations with a learned potential, and not DFT (36 atoms): 2 s on one shared H100.", "relaxations with the learned potential PET-MAD, and not DFT (36 atoms): 51 s on 16 vCPUs (Intel Xeon).", "r²SCAN+rVV10 single point in our DFT code, 3 runs (108 atoms): 56 to 99 s each on 16 vCPUs (AMD EPYC).", "r²SCAN+rVV10 relaxation in our DFT code, 6 runs (108 atoms): 144 to 316 s each on 16 vCPUs (AMD EPYC, AMD EPYC 9755, Intel Xeon).", "HSE06 single point in our DFT code (108 atoms): 17 s on one H200.", "HSE06 relaxation in our DFT code (108 atoms): 27 s on one H200.", "HSE06 search for a lower electronic state in our DFT code (108 atoms): 81 s on one H200.", "r²SCAN+rVV10 search for a lower electronic state in our DFT code (108 atoms): 333 s on 16 vCPUs (AMD EPYC).", "screened hybrid single point in our DFT code (108 atoms): 40 s on one H200.", "screened hybrid single point with a search for a lower electronic state in our DFT code (108 atoms): 69 s on one H200.", "rev-vdW-DF2 single point in our DFT code (108 atoms): 76 s on 16 vCPUs (AMD EPYC).", "rev-vdW-DF2 relaxation with a search for a lower electronic state in our DFT code (108 atoms): 129 s on 16 vCPUs (AMD EPYC).", "r²SCAN+rVV10 spin–orbit single point in our DFT code (108 atoms): 14 s on one H200.", "r²SCAN+rVV10 spin–orbit single point with a search for a lower electronic state in our DFT code (108 atoms): 31 s on one H200."]}